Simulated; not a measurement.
{"formula": "BaYCuO3", "space_group": "Cmcm", "property": "effective masses", "method": {"name": "r²SCAN without spin–orbit coupling or phonons, as the bare bands' conductivity masses, averaged over each edge's carriers at 300 K", "program": "The DFT code and BoltzTraP2 26.3.1", "known_error": "We have no test on bands as narrow as its holes', whose masses depend strongly on the functional, and whose real carriers often hop as small polarons, while in our tests the electrons' masses of 12 semiconductors were 8% off HSE06's."}, "notes": ["A carrier's mass is the harmonic mean over directions.", "The distance to the next band is the least at one k-point, among the states within 0.1 eV of the edge.", "Coordinates of k are in the reciprocal axes of the conventional cell.", "The remaining notes are on the crystal's structure and ground state.", "r²SCAN binds monovalent Cu in oxides too weakly against divalent Cu and the metal, by about 0.1 eV for each Cu atom in our test against measurement. So it makes Cu₂O unstable against CuO and Cu, though the real one is stable.", "r²SCAN puts Cu's and Ag's filled d levels too high, so such a compound's gap is typically 0.8 to 1.5 eV too narrow, and can close."], "caution": "Some of these results are doubtful; see the notes after them.", "values": {"electron_mass_mₑ": 1.6, "electron_masses_by_direction_mₑ": {"along a": 0.67, "along c": 3.1, "along b": 11}, "electron_density_of_states_mass_mₑ": 4.3, "effective_density_of_conduction_states_at_300_K_per_cm3": 2.2e+20, "conduction_bottom_at": "zone-boundary point k = (0.5, 0.5, 0)", "distance_to_the_next_conduction_band_eV": 0.16, "hole_mass_mₑ": 3.7, "hole_masses_by_direction_mₑ": {"along c": 1.6, "along a": 8.5, "along b": 14}, "hole_density_of_states_mass_mₑ": 8.1, "effective_density_of_valence_states_at_300_K_per_cm3": 5.7e+20, "valence_top_at": "near k = (0.14, 0, 0)", "distance_to_the_next_valence_band_eV": 0.11}, "structure": {"cell": {"a": 3.701, "b": 13.165, "c": 8.389}, "sites": [["Ba", "4c", 0, 0.3061, 0.25], ["Y", "4a", 0, 0, 0], ["Cu", "4c", 0, 0.606, 0.25], ["O", "4c", 0, 0.9373, 0.25], ["O", "8f", 0, 0.3902, 0.5354]], "relaxed_in": "r²SCAN", "starting_structure": "a calculated one from the Alexandria database"}, "ground_state": {"method": "r²SCAN", "program": "dft", "energy_above_hull_meV_per_atom": 83, "magnetic_order": "none"}, "notes_on_the_results": {"notes": ["HSE06 puts the valence top near k = (0.4, 0, 0.33), so the holes' masses may differ from these."]}, "run_times": {"this_property": ["r²SCAN single point with band energies, 2 runs (12 atoms, 48 k-points): 9 s (bands at 1 k-point) and 20 s (bands at 66 k-points) on 4 vCPUs (AMD EPYC).", "r²SCAN single point with band energies, 4 runs (12 atoms, 48 k-points): from 9 s (bands at 284 k-points) to 23 s (bands at 320 k-points) on 16 vCPUs (AMD EPYC), summing to 63 s.", "BoltzTraP2, band interpolation and Boltzmann transport (12 atoms, 8 bands, 567 irreducible k-points): 6 s on 4 vCPUs (AMD EPYC).", "Together these used 19 vCPU-minutes."]}}